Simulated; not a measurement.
{"material": "bilayer Ta₂NiSe₇", "family": "van der Waals bilayers", "design": {"layer": "Ta2NiSe7"}, "method": "The DFT code. r²SCAN+rVV10 with PAW at 500 eV (700 eV for the lattice) and 0.1 eV of Gaussian smearing, on two layers in about 14 Å or more of vacuum. The lattice and atoms are relaxed, and again with the layers pressed up to 1.2 Å closer, and the lower minimum is kept. Then one layer is moved in steps of 0.1 to 0.25 Å, and the planes of atoms are nudged. Band gaps are found on a k-mesh, where any spin–orbit shift is r²SCAN's, and any shift to HSE06 is interpolated from a mesh that may be coarser.", "check_against_measurements": {"summary": "Against the shear modes of few-layer graphene, hBN and 18 stacks of chalcogenides, measured by Raman scattering or pump and probe, the mean shear stiffness was 38% off in a change between two of them, and it met the check's bar only without Bi₂Te₃ (Zhao et al., 2014), which had been set aside beforehand. It was too low in every case, and by 26 to 62% in the tellurides, among them MnBi₂Te₄ (Bartram et al., 2022), the only magnet or ternary, and one crystal's softer direction was threefold off (Froehlicher et al., 2017). Against breathing modes the normal stiffness was too low in 17 of 20 crystals, and most of its error is from Bi₂Te₃ and MnBi₂Te₄, whose measurements others contradict. The gap was 0.15 Å wider on average than 26 bulk crystals' (Crystallography Open Database), or 0.08 Å without the four whose outermost atoms are pnictogens. The work of separation missed its bar, and at 0.19 J/m² off in a change did no better than predicting none.", "properties": {"shear stiffness": {"bar": "met", "least_change_taken_as_resolved": "40%"}, "normal stiffness": {"bar": "missed, with an error in a change of 76% on all 20 crystals, against a bar of 28%, and 104% for predicting no change", "least_change_taken_as_resolved": "80%"}, "gap between the layers": {"bar": "missed, with an error in a change of 0.33 Å, against a bar of 0.15, and 0.64 for predicting no change", "least_change_taken_as_resolved": "0.35 Å"}}, "failed": {"work of separation": "an error in a change of 0.19 J/m², against a bar of 0.10 and 0.19 for predicting no change"}}, "no_result": "The stack is not at a minimum: its energy falls as some of its planes move.", "run_times": ["r²SCAN+rVV10 single points, 2 runs (20 atoms): 39 to 102 s each on 16 vCPUs (AMD EPYC).", "r²SCAN+rVV10 relaxation of the lattice in the DFT code, 2 runs (40 atoms): 966 to 980 s each on 16 vCPUs (AMD EPYC).", "r²SCAN+rVV10 relaxation, 3 runs (20 to 40 atoms): 40 to 410 s each on 16 vCPUs (AMD EPYC).", "r²SCAN+rVV10 single points, 40 runs (40 atoms): 253 to 2,265 s each on 16 vCPUs (AMD EPYC, Intel Xeon)."]}